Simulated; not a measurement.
{"formula": "Hf5Mn4In", "space_group": "P4/mmm", "property": "relaxed structure and formation energy", "method": {"name": "r²SCAN", "program": "our DFT code", "known_error": "On magnetic metals in our tests, it missed measured formation enthalpies by 0.08 eV per atom and volumes by 2% on average. Its competing phases and elements may have used any of our builds. Put on one zero, their energies agreed within 0.13 meV per atom in nine of ten, but about one magnetic run in fifty ended in another state."}, "notes": ["A learned potential took the relaxation's first steps, and DFT finished it. No distortion of lower symmetry was looked for, except any that an order of spins or orbitals brings, so the crystal may be unstable against one.", "The values with spin–orbit coupling rest on a further run, with no atom moved and the spins started along c. All the others leave it out. In our tests on six compounds, our DFT code and VASP differed by 0.01 eV per atom on average in the coupling's effect on the formation energy.", "The hull is built from a list of measured and predicted phases of these elements, in the same method. Most of those were relaxed by a learned potential and then loosely by DFT, which in a few left the potential's cell as it was.", "In our tests the cohesive energies of 22 transition metals missed by 0.4 eV per atom on average, and a compound carries its elements' errors in proportion.", "The states at the Fermi level are averaged over about 0.1 eV.", "A label such as Hf1 counts that element's sites, in the structure's order.", "Our list of phases has no other structure of this formula, so none was compared.", "r²SCAN can give a metal moments that are too large, or that the real one lacks, and can choose the wrong order.", "r²SCAN's large moments on Mn made several metals' volumes over 5% too large in our tests."], "caution": "Some of these results are doubtful; see the notes after them.", "structure": {"cell": {"a": 3.197, "c": 17.42}, "sites": [["Hf", "1a", 0, 0, 0], ["Hf", "2g", 0, 0, 0.2053], ["Hf", "2g", 0, 0, 0.379], ["Mn", "2h", 0.5, 0.5, 0.1045], ["Mn", "2h", 0.5, 0.5, 0.2965], ["In", "1d", 0.5, 0.5, 0.5]], "relaxed_in": "r²SCAN", "before_relaxation": {"source": "a calculated one from the Alexandria database", "space_group": "P4/mmm", "cell": {"a": 3.195, "c": 16.754}, "sites": [["Hf", "1a", 0, 0, 0], ["Hf", "2g", 0, 0, 0.1886], ["Hf", "2g", 0, 0, 0.3712], ["Mn", "2h", 0.5, 0.5, 0.093], ["Mn", "2h", 0.5, 0.5, 0.2859], ["In", "1d", 0.5, 0.5, 0.5]]}}, "values": {"formation_energy_eV_per_atom": -0.064, "energy_above_hull_meV_per_atom": 125, "cohesive_energy_eV_per_atom": 4.78, "band_gap_eV": 0.0, "states_at_fermi_level_per_eV_per_atom": 0.67, "unenhanced_sommerfeld_coefficient_mJ_per_K2_per_mol_of_atoms": 1.59, "density_g_per_cm3": 11.45, "volume_Å3_per_atom": 17.8, "magnetic_order": "antiferromagnetic", "kind_of_order_is_decided_in_this_method": false, "net_moment_μB_per_formula_unit": 0.0, "formation_energy_with_spin_orbit_eV_per_atom": -0.075, "band_gap_with_spin_orbit_eV": 0.0, "states_at_fermi_level_with_spin_orbit_per_eV_per_atom": 0.65, "dimensions_of_bonding": 3, "is_polar": false, "nearest_neighbours_Å": {"Hf–Mn": 2.68, "Hf–In": 3.09}, "neighbours": {"Hf1": "8 Mn at 2.90 Å and 6 Hf (4 at 3.20 and 2 at 3.58 Å)", "Hf2": "8 Mn (4 at 2.76 and 4 at 2.86 Å) and 6 Hf (1 at 3.03, 4 at 3.20 and 1 at 3.58 Å)", "Hf3": "4 Mn at 2.68 Å, 5 Hf (1 at 3.03 and 4 at 3.20 Å) and 4 In at 3.09 Å", "Mn1": "8 Hf (4 at 2.86 and 4 at 2.90 Å) and 4 Mn at 3.20 Å", "Mn2": "8 Hf (4 at 2.68 and 4 at 2.76 Å) [cube]", "In": "8 Hf at 3.09 Å and 4 In at 3.20 Å"}, "shortest_distances_of_other_pairs_Å": {"Mn–In": 3.55}, "lowest_mixture_of_other_formulas": [{"formula": "HfMn2", "space_group": "P6_3/mmc", "share_of_atoms": 0.6, "formation_energy_eV_per_atom": -0.192, "structure_is_from": "the Materials Project"}, {"formula": "Hf3In", "space_group": "I4/mmm", "share_of_atoms": 0.4, "formation_energy_eV_per_atom": -0.185, "structure_is_by_analogy": true}], "energy_above_that_mixture_meV_per_atom": 125}, "notes_on_the_results": {"notes": ["The formation energy is relative to hcp Hf, antiferromagnetic δ-Mn (lower in r²SCAN than its usual form) and tetragonal In.", "The magnetic order is undecided, since the lowest states are too close to rank with confidence."]}, "run_times": {"relaxation_and_ground_state": ["The learned potential PET-OMat, first guess at the structure, which DFT may not use (10 atoms): 9 s on 4 vCPUs (Intel Xeon).", "Our DFT code, r²SCAN single point, 3 runs (10 atoms, spin-polarised): from 2.3 min (288 k-points, light settings) to 3.1 min (50 k-points) on 4 vCPUs, summing to 8.2 min.", "Our DFT code, r²SCAN relaxation, 6 runs (spin-polarised): from 20 s (10 atoms, 196 k-points, 7 steps) to 7.6 min (40 atoms, 72 k-points, 8 steps) on 16 vCPUs, summing to 13 min.", "Our DFT code, r²SCAN single point, 9 runs (10 atoms, spin-polarised): from 69 s to 3.0 min (both of those: 288 k-points, light settings) on 4 vCPUs (Intel Xeon), summing to 15 min.", "Our DFT code, r²SCAN single point, 27 runs (spin-polarised): from 12 s (10 atoms, 512 k-points) to 1.8 min (40 atoms, 128 k-points) on 16 vCPUs, summing to 16 min.", "Our DFT code, r²SCAN single point with band energies (20 atoms, 256 k-points, bands at 108 k-points, spin-polarised): 50 s on 16 vCPUs (AMD EPYC).", "Our DFT code, r²SCAN single point with density of states (20 atoms, 81 k-points, 648-point k-mesh for the density of states, spin-polarised): 33 s on 16 vCPUs (AMD EPYC).", "Our DFT code, r²SCAN+SOC single point with density of states (20 atoms, 81 k-points, 648-point k-mesh for the density of states): 2.6 min on 16 vCPUs (AMD EPYC).", "Together these used 10 vCPU-hours."]}}